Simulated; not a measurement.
{"formula": "Y6WO12", "space_group": "R-3", "property": "point defect", "of": {"defect": "interstitial Y"}, "method": {"name": "DD-RSH-CAM supercell at one k-point, with the atoms held where r²SCAN left them after a search in PBEsol, and corrected for its size, with a higher spin's energy counted from its closed shell's by a second code", "program": "VASP 6.6.1, with our DFT code for the band gap and the permittivities, our DFT code for the energy of a higher spin against its closed shell, and pydefect 0.10.1 for the correction", "known_error": "This sort of defect wasn't checked systematically, but donors' levels deeper than 0.1 eV were 0.4 eV from measured ones on average, and anion vacancies' 0.2 eV. None of those checks against measurement had a state whose energy was counted from its closed shell's by a second code, as one is here."}, "notes": ["Charges from +3 to +1 were calculated, in a supercell of 76 atoms whose images lie 9.8 Å apart. There, at one mean-value k-point, away from Γ, VASP relaxed nine defect structures with PBEsol, and then, with r²SCAN, the best at each charge that the defect held. A relaxation stops, often at its first step in the second functional, once it is predicted to gain under 4 meV more in the first or 8 meV in the second, and that gain is counted. One that runs out of steps may have up to 50 meV left. The size correction (after Kumagai and Oba) uses a static permittivity of 17 to 25 by axis.", "The remaining notes are on the crystal's structure and ground state.", "In a wide-gap oxide of Ti, V, Nb, Ta, Mo or W, the gap in r²SCAN is typically 0 to 15% below the measured edge of absorption, by our tests."], "values": {"host_band_gap_eV": 5.79, "stable_charges": [3, 2, 1, 0], "further_charges_may_be_stable": true, "transition_levels": [{"charges": "+3/+2", "above_valence_band_eV": 3.5, "below_conduction_band_eV": 2.29}, {"charges": "+2/+1", "above_valence_band_eV": 4.11, "below_conduction_band_eV": 1.68}, {"charges": "+1/0", "above_valence_band_eV": null, "below_conduction_band_eV": null}]}, "structure": {"cell": {"a": 9.762, "c": 9.324}, "sites": [["Y", "18f", 0.0419, 0.2545, 0.6439], ["W", "3a", 0, 0, 0], ["O", "18f", 0.0318, 0.2234, 0.4002], ["O", "18f", 0.0374, 0.1824, 0.8878]], "relaxed_in": "r²SCAN", "starting_structure": "a measured one from the Crystallography Open Database"}, "ground_state": {"method": "r²SCAN", "program": "our DFT code", "energy_above_hull_meV_per_atom": 0, "magnetic_order": "none"}, "notes_on_the_results": {"notes": ["VASP then ran DD-RSH-CAM on three of the defect's structures and on the perfect cell, with the atoms held. Those are the states that were stable in r²SCAN or might become so, and the hybrid hasn't tested any other charge. The valence-band top is the perfect cell's highest level, moved by r²SCAN's step from its k-point to the true top, and the gap of 5.8 eV is DD-RSH-CAM's by our DFT code. These values leave out spin–orbit coupling, which narrows the ground state's gap by 0.09 eV. DD-RSH-CAM's share of exact exchange falls from 100% at short range to 24% at long range, which is the inverse of the crystal's electronic permittivity, and is half way between at 0.3 Å. Where a band edge is made of d levels whose shell isn't full, DD-RSH-CAM's gap can be far too wide: by 1 to 3 eV in the monoxides from MnO to NiO (Liu et al., 2020, J. Phys.: Condens. Matter 32, 015502). In our tests it is 0.7 eV too wide in TiO₂, whose shell is empty, and in LiCoO₂, whose cobalt has no moment, it is 6.5 eV where HSE06 gives 4.2.", "As the Fermi level rises through the gap, the defect's charge goes from +3 to +2, then +1, then 0. (+3/+2) lies 3.50 eV above the valence-band top and 2.29 eV below the conduction-band bottom. (+2/+1) lies 4.11 eV above the valence-band top and 1.68 eV below the conduction-band bottom. (+1/0) isn't settled: at a charge of 0, a further electron may well be held like the one before it, but this method can't show by how much. It isn't known whether the defect can turn negative.", "Counting from the valence-band top, the study from r²SCAN's energies, in HSE06's gap of 4.5 eV, has (+3/+2) at 2.89 eV; (+2/+1) at 3.68 eV; (+1/0) not settled. That puts (+3/+2) 1.64 eV and (+2/+1) 0.86 eV below HSE06's conduction-band bottom.", "At a charge of +3, it has 6 O at 2.19 Å. At a charge of +2, with one unpaired electron and 77% of the atoms' spin on one W, it has 6 O at 2.23 Å. At a charge of +1, with two unpaired electrons and 71% of the atoms' spin on two W, it has 6 O at 2.23 Å.", "Where a closed shell's last filled and first empty orbitals lay close in energy and were at least partly localised, our DFT code relaxed it in r²SCAN both without spin and as a triplet. For the charge of +1, where they lay 0.94 eV apart, the triplet lies 0.34 eV higher than the closed shell once the spread carriers have moved with the band edges (0.05 eV lower before). So the spin at +1 is unsure in r²SCAN. Our DFT code then ran DD-RSH-CAM on both spins, each held at its own structure in r²SCAN. The higher spin's energy is VASP's for the closed shell plus our DFT code's difference, and its atoms' spins are our DFT code's, by Hirshfeld's partition. In DD-RSH-CAM the triplet at +1 is 0.31 eV lower than the closed shell, and takes its place. At the closed shell's structure instead, the triplet lies 0.64 eV higher than the closed shell. No state with opposed spins and no net moment was sought.", "Each charge's spin was chosen in PBEsol, unless a triplet was run as above, and at a k-point that splits degenerate levels, so a higher one may be the true one. Only its likeliest places were calculated, so a lower one may have been missed. Only the nearest neighbours are listed, so longer bonds may be left out."]}, "run_times": {"this_property": ["Our DFT code, r²SCAN DFPT permittivity and Born charges with their ground state (19 atoms, 54 k-points, further k-points of its own for the field's response): 11 s on 16 vCPUs (AMD EPYC).", "Our DFT code, RPA@r²SCAN dielectric matrix at one q-point with its ground state (19 atoms, 4 k-points, 1,070 empty bands, 150 eV screening cutoff): 20 s on 16 vCPUs (AMD EPYC).", "Our DFT code, DD-RSH-CAM single point (19 atoms, 3×3×3 k-mesh): 34 s on 16 vCPUs (AMD EPYC).", "Our DFT code, DD-RSH-CAM's screened stand-in single point with band energies (19 atoms, 3×3×3 k-mesh, bands at 4 k-points): 1.9 min on 16 vCPUs (AMD EPYC).", "Our DFT code, r²SCAN single point (19 atoms, 54 k-points): 8 s on 4 vCPUs (Intel Xeon).", "Our DFT code, HSE06 single point with band energies (19 atoms, 3×3×3 k-mesh, bands at 4 k-points): 59 s on 16 vCPUs (AMD EPYC).", "Our DFT code, r²SCAN single point with band energies (19 atoms, 100 k-points, bands at 4 k-points): 12 s on 4 vCPUs (AMD EPYC).", "Our DFT code, r²SCAN DFPT Γ-point phonons, permittivity and Born charges with their ground state (19 atoms, 54 k-points, further k-points of its own for the field's response): 30 s on 16 vCPUs (AMD EPYC).", "pydefect, finite-size charge corrections, 18 runs: 2 to 3 s each on 4 vCPUs, summing to 39 s.", "Our DFT code, r²SCAN relaxation of a supercell's atoms, to compare its spins, 2 runs (77 atoms, 1 k-point): 81 s (2 steps) and 25 min (spin-polarised, 14 steps) on 4 vCPUs (Intel Xeon).", "Our DFT code, DD-RSH-CAM single point of a supercell, to compare its spins, 3 runs (77 atoms, 1 k-point): from 9.4 min to 33 min (spin-polarised) on 4 vCPUs (Intel Xeon), summing to 66 min.", "Its runs, timed or not, include those on the perfect crystal, and the semilocal search for the defect's structures."]}}